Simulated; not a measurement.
{"formula": "BiScCr2O6", "space_group": "R3", "property": "band gap and magnetic moments under pressure", "method": {"name": "r²SCAN+U (U = 1 eV on Cr), from cells of slightly less and more volume with the shape and atoms relaxed, at 0 K", "program": "dft", "known_error": "In our tests of r²SCAN on nine mostly stiff crystals without moments, the gap's dE/d ln V was on average 1.0 eV from the measured one and its dE/dP 7 meV per GPa, though a soft crystal's error per GPa can be many times that, and those tests say nothing of a magnet's slopes."}, "notes": ["The slopes leave out spin–orbit coupling, which can change them.", "The remaining notes are on the crystal's structure and ground state.", "In our tests on oxides, the gap in r²SCAN with a U missed measured ones by 0.5 eV on average, and was about as often too wide as too narrow.", "With spin–orbit coupling a gap in r²SCAN+U is usually too narrow, so it needn't be nearer the real one than the gap without.", "r²SCAN+U can choose the wrong magnetic order, or give one to a crystal that really has none."], "caution": "Some of these results are doubtful; see the notes after them.", "values": {"gap_slope_with_pressure_meV_per_GPa": 11.9, "gap_slope_with_log_volume_eV": -1.99, "least_direct_gap_slope_with_log_volume_eV": null, "log_moment_slope_with_log_volume": 0.2, "hydrostatic_bulk_modulus_GPa": 168}, "structure": {"cell": {"a": 5.352, "c": 13.627}, "sites": [["Bi", "3a", 0, 0, 0], ["Sc", "3a", 0, 0, 0.4844], ["Cr", "3a", 0, 0, 0.2731], ["Cr", "3a", 0, 0, 0.7761], ["O", "9b", 0.0139, 0.6294, 0.5331], ["O", "9b", 0.0201, 0.4318, 0.0361]], "relaxed_in": "r²SCAN+U (U = 1 eV on Cr)", "starting_structure": "a calculated one from the Alexandria database"}, "ground_state": {"method": "r²SCAN+U", "program": "dft", "energy_above_hull_meV_per_atom": 71, "band_gap_eV": 2.64, "band_gap_with_spin_orbit_eV": 2.49, "magnetic_order": "antiferromagnetic"}, "notes_on_the_results": {"notes": ["With 2% less and more volume (steps of 0.02 in ln V), and the shape and atoms relaxed, in the same magnetic order, the pressure changes by +3.49 and −3.22 GPa, which is a bulk modulus of 168 GPa. Each 1% of volume changes a by 0.22% and c by 0.55%.", "The r²SCAN+U gap changes by +37 meV when squeezed and by −42 meV when stretched, so dE/d ln V is −1.99 eV and dE/dP is 11.9 meV per GPa.", "The least direct gap changes by −13 meV when squeezed and by −47 meV when stretched. Those make no single slope. The squeezed side alone gives a dE/d ln V of 0.64 eV and the stretched side −2.34, and neither counts as a result.", "The integral of the spin density's size, which is 0.61 μB per atom, changes by −0.40% when squeezed and by +0.41% when stretched, so d ln m/d ln V is 0.20."]}, "run_times": {"this_property": ["r²SCAN+U relaxation in a fixed cell, 5 runs (20 atoms, 196 k-points, spin-polarised): from 21 s (1 step) to 61 s (5 steps) on 16 vCPUs (Intel Xeon), summing to 3.3 min.", "r²SCAN+U single point with band energies, 3 runs (20 atoms, 196 k-points, bands at 27 k-points, spin-polarised): 21 to 44 s each on 16 vCPUs (Intel Xeon), summing to 88 s.", "Together these used 76 vCPU-minutes."]}}